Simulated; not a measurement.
{"series": "Capture at the levels of Sc_Hf in monoclinic HfO₂", "what_changes": "the charge", "about": "These values are gathered from the members' own records, and the series may have further members that aren't given here. A pair of members is compared in the methods that have both. The methods disagree on it if two put it in opposite orders, each by more than any stated margin, and it's otherwise too close to tell if one is within that margin. Signs are counted likewise. A percentage is null where the mean size is within the margin. Agreement between methods doesn't show that they're right.", "quantities": [{"quantity": "the level above the valence band, in eV", "methods_and_checks": ["DFT, in supercells of 120 to 224 sites, with the screened hybrid HSE06, r²SCAN with 1/ε∞ of exact exchange (DD-r²SCAN), the middle-range hybrid HISS and plain r²SCAN. Each has its own band edges and its own curves, along the line between the two charges' minima. A small v is a vacancy. HSE06's levels passed their lab check, missing 55 measured ones, mostly in Si, Ge and GaN, by 0.13 eV on average (10% of the gap), while HISS's and r²SCAN's failed it. HSE06's differences within a host missed by 0.14 eV, nearly their own mean size, its only three in oxides were about 0.4 eV too shallow, and no gate oxide or silicon nitride was checked."], "members": [{"member": "(+1/0)", "note": "Its own record has further notes. The search for starts, in HSE06 or r²SCAN, met a state well under its own lowest Sc_Hf(+1), at this charge or another, in which the host had rearranged further or another defect had formed. That state wasn't taken as a start. The search for starts, in HSE06 or r²SCAN, met a state well under its own lowest Sc_Hf(0), at this charge or another, in which the host had rearranged further or another defect had formed. That state wasn't taken as a start.", "HSE06": 0.29, "DD-r²SCAN": 0.76, "HISS": 0.8}, {"member": "(0/-1)", "note": "Its own record has further notes. The search for starts, in HSE06 or r²SCAN, met a state well under its own lowest Sc_Hf(0), at this charge or another, in which the host had rearranged further or another defect had formed. That state wasn't taken as a start.", "HSE06": 0.58, "DD-r²SCAN": 1.07, "HISS": 1.11}], "agreement": {"margin": 0.03, "all methods": {"on_each_member's_sign": {"agree": 2, "disagree": 0}, "on_each_pair's_order": {"disagree": 0}}, "DD-r²SCAN against HSE06": {"on_each_member's_sign": {"agree": 2, "disagree": 0}, "on_each_pair's_order": {"disagree": 0}, "mean_difference": 0.48, "mean_absolute_difference_as_percent_of_the_mean_size": 110.3, "mean_absolute_difference_in_changes_between_members_as_percent_of_their_mean_size": 6.9}, "HISS against HSE06": {"on_each_member's_sign": {"agree": 2, "disagree": 0}, "on_each_pair's_order": {"disagree": 0}, "mean_difference": 0.52, "mean_absolute_difference_as_percent_of_the_mean_size": 119.5, "mean_absolute_difference_in_changes_between_members_as_percent_of_their_mean_size": 6.9}}}, {"quantity": "the mean of the two charges' relaxation energies, in eV", "methods_and_checks": ["DFT, in supercells of 120 to 224 sites, with the screened hybrid HSE06, r²SCAN with 1/ε∞ of exact exchange (DD-r²SCAN), the middle-range hybrid HISS and plain r²SCAN. Each has its own band edges and its own curves, along the line between the two charges' minima. A small v is a vacancy. These missed their lab check: 20 in HSE06, mostly in GaN, were too large by 0.17 eV on average (53% of their mean), as an offset and not a factor, though changes within a host were good to 28%."], "members": [{"member": "(+1/0)", "note": "Its own record has further notes. HSE06's, DD-r²SCAN's and HISS's rest on an extended curve.", "HSE06": 1.11, "DD-r²SCAN": 1.22, "HISS": 1.42}, {"member": "(0/-1)", "note": "Its own record has further notes. HSE06's, DD-r²SCAN's and HISS's rest on an extended curve.", "HSE06": 1.15, "DD-r²SCAN": 1.24, "HISS": 1.41}], "agreement": {"margin": 0.03, "all methods": {"on_each_member's_sign": {"agree": 2, "disagree": 0}, "on_each_pair's_order": {"agree": 0, "disagree": 0}}, "DD-r²SCAN against HSE06": {"on_each_member's_sign": {"agree": 2, "disagree": 0}, "on_each_pair's_order": {"agree": 0, "disagree": 0}, "mean_difference": 0.1, "mean_absolute_difference_as_percent_of_the_mean_size": 8.8, "mean_absolute_difference_in_changes_between_members_as_percent_of_their_mean_size": 50.0}, "HISS against HSE06": {"on_each_member's_sign": {"agree": 2, "disagree": 0}, "on_each_pair's_order": {"agree": 0, "disagree": 0}, "mean_difference": 0.285, "mean_absolute_difference_as_percent_of_the_mean_size": 25.2, "mean_absolute_difference_in_changes_between_members_as_percent_of_their_mean_size": 125.0}}}, {"quantity": "the classical barrier to capturing a hole, in eV, where the level is in the gap and the curves give one under 2.5", "methods_and_checks": ["DFT, in supercells of 120 to 224 sites, with the screened hybrid HSE06, r²SCAN with 1/ε∞ of exact exchange (DD-r²SCAN), the middle-range hybrid HISS and plain r²SCAN. Each has its own band edges and its own curves, along the line between the two charges' minima. A small v is a vacancy. These missed their lab check: half of 16 in HSE06 were 0.12 to 2.3 eV where the measured activation energy is under 0.09, so a high one doesn't show that the real capture is slow."], "members": [{"member": "(+1/0)", "note": "Its own record has further notes. HSE06's, DD-r²SCAN's and HISS's rest on an extended curve.", "DD-r²SCAN": 0.04, "HISS": 0.07}, {"member": "(0/-1)", "note": "Its own record has further notes. HSE06's, DD-r²SCAN's and HISS's rest on an extended curve.", "HSE06": 0.06, "DD-r²SCAN": 0.0, "HISS": 0.01}]}]}